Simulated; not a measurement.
{"formula": "MoP2O8", "space_group": "P2_12_12", "property": "spin–orbit splittings at the band edges", "method": {"name": "r²SCAN with spin–orbit coupling", "program": "dft", "known_error": "In our tests on 11 semiconductors with no atom heavier than tellurium, r²SCAN's split-off energies were typically 5% under the measured ones (in Carrier and Wei, arXiv:cond-mat/0403409), while its gaps are usually too narrow, and its spin splittings have had only one test against measurement (Sakano et al., arXiv:1205.3005)."}, "notes": ["The bands, and so the gap, were made self-consistent with spin–orbit coupling, with no atom moved.", "Coordinates of k are in the reciprocal axes of the conventional cell.", "The remaining notes are on the crystal's structure and ground state.", "In a wide-gap oxide of Ti, V, Nb, Ta, Mo or W, the gap in r²SCAN+rVV10 is typically 0 to 15% below the measured edge of absorption, by our tests."], "structure": {"cell": {"a": 4.89, "b": 7.315, "c": 7.616}, "sites": [["Mo", "2a", 0, 0, 0.2112], ["P", "4c", 0.2434, 0.8875, 0.6406], ["O", "2a", 0, 0, 0.7256], ["O", "2b", 0, 0.5, 0.2941], ["O", "4c", 0.2144, 0.8886, 0.0766], ["O", "4c", 0.2214, 0.8792, 0.4466], ["O", "4c", 0.2515, 0.2079, 0.2644]], "relaxed_in": "r²SCAN+rVV10", "starting_structure": "a calculated one from the Alexandria database"}, "values": {"r²SCAN_gap_without_the_coupling_eV": 3.98, "r²SCAN_gap_with_the_coupling_eV": 3.95, "valence_top_at": "near k = (0, 0, 0.17)", "conduction_bottom_at": "near k = (0.46, 0, 0.5)", "valence_spin_splitting_meV": 8, "valence_spin_splitting_coefficient_α_eV_Å": "under 0.05", "conduction_spin_splitting_meV": 16, "conduction_spin_splitting_coefficient_α_eV_Å": 0.15}, "ground_state": {"method": "r²SCAN+rVV10", "program": "dft", "energy_above_hull_meV_per_atom": 0, "magnetic_order": "none"}, "notes_on_the_results": {"notes": ["Without the coupling, neither edge is a threefold level that lies clear of the other bands, so no split-off energy is given.", "Spins at the valence edge: the band's two branches lie 7.5 meV apart. The edge lies 0.138 Å⁻¹ from Γ, where time reversal makes them meet, and under 1 meV higher than the band there. Near Γ they have no splitting that is linear in k, or one with a coefficient under 0.05 eV Å. The fit gives about 0.029, which is too small to be resolved here.", "Spins at the conduction edge: the band's two branches lie 16 meV apart. The edge lies 0.054 Å⁻¹ from the zone-boundary point k = (0.5, 0, 0.5), where time reversal makes them meet, and 4.5 meV lower than the band there. Near that point they part by 2αk, with a linear coefficient α of 0.15 eV Å along [1 0 0] and next to nothing across it. The spins keep mostly to one axis, along [1 0 0]. Their component along it makes up 100% of their squared length, with each direction of k weighted by its splitting squared. Rashba's pattern makes up 0% of the spins' squared length, with the same weights."]}, "run_times": {"this_property": ["r²SCAN single point, 2 runs (22 atoms): 15 s (54 k-points) and 35 s (144 k-points) on 4 vCPUs (AMD EPYC).", "r²SCAN single point with band energies (22 atoms, 54 k-points, bands at 69 k-points): 20 s on 16 vCPUs (AMD EPYC).", "r²SCAN single point with band energies, 2 runs (22 atoms, 54 k-points): 24 s (bands at 8 k-points) and 26 s (bands at 12 k-points) on 4 vCPUs (AMD EPYC).", "r²SCAN+SOC single point with band energies (22 atoms, 54 k-points, with a search for the band edges over many further k-points): 1.7 min on 16 vCPUs (AMD EPYC).", "Together these used 39 vCPU-minutes."]}}